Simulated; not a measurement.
{"material": "amorphous SiO₂/largely crystalline HfO₂ with an oxide layer of 50% Ge and 50% Pm", "family": "dipole layers between amorphous silica and largely crystalline hafnia", "design": {"dopant": "Pm", "codopant": "Ge", "share": 50}, "added_cations_1e14_per_cm2": {"Ge": 3.63, "Pm": 3.63}, "method": "Learned potentials made this structure. NEP89 quenched the two films, and PET-MAD relaxed them, and then, with every mass set to 25 u, melted the middle of the stack at 5000 K, held it at 3200 K for 4.5 ps, cooled it to 1400 K in 9 ps and then to 100 K, and relaxed it. r²SCAN in our DFT code at 500 eV (PAW, Γ point, dipole correction) then relaxed it for up to 12 steps, towards 0.12 eV/Å. Atoms tagged 0 stayed where the potentials put them, and those tagged 2 moved as one body. The undoped stacks' and crystalline oxides' values were calculated beforehand in our DFT code, with the same PAW files. A threshold shift is the vacuum step of a blank, which is the same stack with a layer of HfO₂, less this stack's. The learned potential is poor for open 4f shells, so it melted La in place of Pm, and only the DFT relaxation tells the two apart. There Pm is trivalent, with its 4f electrons held in the core, so their levels are left out of the gap.", "check_against_measurements": "This method missed its check: for six elements, differences between mean shifts were 0.32 V off, where 0.25 was allowed and predicting no change gives 0.44. That supports a large change's direction, and not its size. The other quantities are unchecked. No measured shift was compared for Ge. No measured shift was compared for Pm.", "limits": "There is no silicon channel, gate metal or fixed charge, and the layer was put at the interface by hand. The potentials have no explicit long-range electrostatics. PET-MAD's energies favour large dipoles more than r²SCAN's do, so it probably exaggerates differences between layers. The slab's free faces can set its gap. The melt's height is fixed by an assumed volume for each oxide, which the added thickness mostly repeats.", "note": "This is one small glass. Its step scatters from glass to glass by 0.6 to 1.2 V, depending on the layer, so only the mean of many is a prediction. A state's shares are as our DFT code divides it among the atoms, and another division would give other shares.", "caution": "Some of these results are doubtful; see the notes after them.", "zero_of_the_shifts": "The blank only adds HfO₂ to HfO₂, which should shift nothing, yet its vacuum step lies 0.26 ± 0.05 V from that of the stack with no layer, for an unknown cause. So the zero of these shifts is unsure by about that much, and those from the blank were mostly more negative than the measured ones. This layer's mean shift is negative from the blank and positive from the stack with no layer, so the calculation doesn't show which way it moves a threshold.", "threshold_shift_of_all_cells_V": {"mean": -0.233, "standard_error": 0.072, "cells": 126, "mean_from_the_stack_with_no_layer": 0.036}, "r2SCAN": {"vacuum_step_hafnia_less_silica_eV": -1.313, "slab_gap_eV": 4.018, "highest_filled_state_shares": {"O": 0.95, "Si": 0.0, "Hf": 0.04, "Pm": 0.0, "Ge": 0.01}, "lowest_empty_state_shares": {"O": 0.46, "Si": 0.01, "Hf": 0.05, "Pm": 0.41, "Ge": 0.07}, "threshold_shift_V": -0.686, "largest_force_left_eV_per_angstrom": 0.111, "dopants": {"Ge": {"effective_coordination_number": 4.14, "oxygen_bond_angstrom": 1.767, "share_of_its_oxygens_on_Si": 0.14, "share_of_its_oxygens_on_Hf": 0.5}, "Pm": {"effective_coordination_number": 4.39, "oxygen_bond_angstrom": 2.311, "share_of_its_oxygens_on_Si": 0.4, "share_of_its_oxygens_on_Hf": 0.4}}, "Si_O_Si_bridges": 44, "oxygens_on_one_Si": 8, "O_O_bonds": 0}, "HSE06_on_that_structure": {"vacuum_step_hafnia_less_silica_eV": -1.393, "slab_gap_eV": 5.042}, "structure_from_the_learned_potentials": {"cell_angstrom": [10.5, 10.5, 29.0], "elements": "O O O O Si O O Si O O O Si O O Si O O Si O O O O O O O O O O Si O Si O Si O O Si O Si O O O O Si O Si O O Si O O Si Si Si O O Si O O O O O Si Si O Si Si O Si Si Si O O O O O O O O O O O Hf Hf O Hf Hf O O O O O O O O O O O O O Hf O Hf O Hf O O O Hf O O O O Hf O O O O O Hf O Hf O Hf Hf Hf Hf Hf Hf Hf Hf O O O Hf Hf O O Hf O O O Hf O Hf Pm O Ge O O Pm O O Pm Ge O O O O Ge O Ge O O O Pm O", "tags": "1011110101001111001100110100100110001000100101010101011100000001010010011121111122212121112221212222221212111222111122121121111121221222222211121111111111111111111111", "positions_angstrom": [[1.021, 2.018, 9.687], [8.316, 8.392, 5.352], [5.454, 4.078, 11.591], [2.034, 0.411, 12.325], [1.585, 4.402, 12.195], [9.328, 6.588, 13.823], [6.318, 6.711, 5.173], [6.515, 3.712, 12.761], [1.421, 1.264, 5.427], [6.522, 0.875, 10.098], [6.534, 1.057, 5.852], [5.37, 5.598, 5.865], [5.315, 8.918, 10.042], [4.432, 4.992, 9.317], [8.373, 8.872, 11.548], [0.359, 3.417, 11.72], [9.181, 1.003, 5.493], [1.27, 0.757, 8.724], [7.666, 10.239, 12.122], [9.205, 1.348, 10.811], [0.269, 9.429, 5.628], [5.67, 9.144, 5.66], [7.552, 7.649, 12.255], [3.302, 7.375, 9.157], [2.613, 5.385, 7.468], [7.446, 5.043, 12.949], [7.86, 4.992, 8.029], [8.038, 2.604, 7.21], [4.319, 4.962, 10.928], [3.978, 0.631, 5.628], [2.709, 4.539, 6.084], [9.381, 6.147, 9.945], [4.152, 7.889, 10.504], [3.137, 3.019, 6.381], [5.168, 0.045, 7.925], [8.206, 8.943, 8.252], [1.495, 10.012, 9.759], [0.126, 0.5, 6.011], [1.202, 4.577, 5.492], [2.591, 0.856, 7.797], [5.864, 3.374, 14.173], [9.595, 8.329, 7.674], [6.825, 8.054, 5.935], [4.542, 6.564, 11.324], [2.78, 1.459, 6.296], [2.868, 4.323, 11.193], [8.992, 4.563, 5.69], [7.737, 6.558, 13.464], [10.44, 6.802, 5.7], [7.312, 2.42, 12.183], [10.389, 5.257, 6.172], [2.609, 10.292, 10.997], [3.793, 6.082, 8.309], [9.94, 8.798, 11.903], [9.327, 3.523, 9.58], [7.65, 1.138, 11.281], [3.939, 5.173, 5.196], [8.042, 10.459, 7.687], [7.034, 8.044, 7.564], [0.086, 0.824, 7.623], [4.993, 6.322, 7.266], [9.786, 8.22, 6.058], [7.77, 4.099, 6.68], [8.245, 8.892, 9.872], [9.235, 4.966, 8.899], [5.257, 0.006, 9.56], [6.305, 4.276, 6.021], [5.329, 0.082, 6.302], [10.228, 2.582, 10.502], [7.97, 1.132, 6.575], [10.423, 5.112, 7.807], [3.888, 0.527, 10.296], [4.699, 5.16, 18.122], [10.033, 2.026, 18.076], [5.689, 7.064, 23.772], [7.354, 8.975, 17.689], [7.47, 1.824, 18.087], [7.106, 3.548, 19.967], [4.573, 0.042, 20.126], [4.761, 9.105, 17.999], [8.452, 1.813, 22.01], [1.732, 8.81, 23.399], [4.318, 0.061, 22.299], [4.541, 1.783, 18.167], [9.565, 3.563, 22.299], [6.018, 5.298, 19.645], [5.73, 5.308, 21.816], [1.852, 0.098, 19.853], [9.844, 6.96, 20.164], [7.098, 7.125, 19.653], [8.131, 7.059, 23.825], [2.879, 0.061, 23.823], [3.203, 5.311, 22.011], [4.591, 3.552, 20.12], [0.438, 7.063, 23.771], [9.81, 3.492, 20.197], [5.689, 3.56, 23.774], [0.481, 8.809, 21.814], [2.88, 3.56, 23.827], [1.731, 5.31, 23.399], [8.13, 0.06, 23.823], [6.984, 8.81, 23.4], [9.302, 7.125, 16.431], [1.732, 1.808, 23.399], [2.174, 5.35, 18.208], [0.48, 5.311, 21.813], [9.804, 0.225, 20.077], [0.797, 8.761, 19.746], [4.602, 7.08, 20.041], [3.202, 1.812, 22.01], [8.454, 8.81, 22.01], [8.451, 5.312, 22.009], [8.738, 6.966, 18.348], [1.888, 3.552, 19.967], [0.517, 4.957, 15.617], [9.799, 8.76, 18.464], [8.13, 3.562, 23.826], [5.73, 1.803, 21.817], [3.31, 7.004, 18.465], [0.479, 1.802, 21.815], [3.301, 3.571, 18.448], [9.925, 0.093, 16.496], [6.982, 1.809, 23.401], [6.009, 8.888, 19.619], [3.245, 0.07, 18.363], [0.762, 5.315, 19.74], [0.714, 1.858, 19.793], [8.548, 3.562, 18.562], [4.317, 3.562, 22.303], [5.972, 1.766, 19.635], [2.88, 7.06, 23.824], [5.73, 8.808, 21.816], [3.648, 5.864, 14.156], [9.568, 0.062, 22.298], [6.982, 5.31, 23.401], [3.202, 8.811, 22.009], [0.439, 3.563, 23.769], [4.317, 7.063, 22.3], [5.69, 0.062, 23.772], [0.438, 0.061, 23.771], [1.141, 5.936, 12.182], [8.697, 0.035, 18.283], [9.869, 5.203, 18.293], [9.568, 7.061, 22.297], [0.594, 7.381, 10.566], [6.719, 6.939, 14.715], [10.344, 6.512, 15.23], [1.874, 7.029, 20.027], [2.235, 8.706, 18.243], [5.194, 4.904, 15.619], [1.973, 1.898, 18.078], [3.132, 3.712, 16.266], [1.402, 10.011, 14.295], [0.741, 1.244, 16.798], [3.016, 8.714, 11.328], [0.796, 2.238, 15.354], [1.281, 7.59, 14.966], [2.188, 0.153, 16.412], [1.722, 3.749, 15.231], [3.579, 8.922, 14.475], [3.078, 7.292, 14.876], [2.118, 3.722, 13.565], [7.138, 0.017, 19.807], [4.01, 7.138, 16.434], [5.825, 8.744, 15.922], [7.376, 5.177, 17.997]]}, "structure_after_r2SCAN": {"cell_angstrom": [10.5, 10.5, 29.0], "elements": "O O O O Si O O Si O O O Si O O Si O O Si O O O O O O O O O O Si O Si O Si O O Si O Si O O O O Si O Si O O Si O O Si Si Si O O Si O O O O O Si Si O Si Si O Si Si Si O O O O O O O O O O O Hf Hf O Hf Hf O O O O O O O O O O O O O Hf O Hf O Hf O O O Hf O O O O Hf O O O O O Hf O Hf O Hf Hf Hf Hf Hf Hf Hf Hf O O O Hf Hf O O Hf O O O Hf O Hf Pm O Ge O O Pm O O Pm Ge O O O O Ge O Ge O O O Pm O", "tags": "1011110101001111001100110100100110001000100101010101011100000001010010011121111122212121112221212222221212111222111122121121111121221222222211121111111111111111111111", "positions_angstrom": [[0.987, 1.987, 9.722], [8.316, 8.392, 5.352], [5.017, 3.901, 11.676], [1.896, 0.355, 12.279], [1.441, 4.465, 12.108], [9.043, 6.386, 13.62], [6.318, 6.711, 5.173], [6.269, 3.7, 12.7], [1.421, 1.264, 5.427], [6.454, 0.88, 10.061], [6.534, 1.057, 5.852], [5.37, 5.598, 5.865], [5.273, 8.914, 10.057], [4.442, 4.987, 9.308], [8.27, 8.897, 11.539], [0.217, 3.472, 11.684], [9.181, 1.003, 5.493], [1.27, 0.757, 8.724], [7.585, 10.278, 12.091], [9.12, 1.374, 10.826], [0.269, 9.429, 5.628], [5.67, 9.144, 5.66], [7.35, 7.725, 12.19], [3.288, 7.377, 9.134], [2.613, 5.385, 7.468], [7.078, 5.11, 12.612], [7.86, 4.992, 8.029], [8.038, 2.604, 7.21], [4.151, 4.974, 10.896], [3.978, 0.631, 5.628], [2.709, 4.539, 6.084], [9.431, 6.139, 9.953], [4.111, 7.874, 10.492], [3.137, 3.019, 6.381], [5.168, 0.045, 7.925], [8.206, 8.943, 8.252], [1.446, 9.972, 9.724], [0.126, 0.5, 6.011], [1.202, 4.577, 5.492], [2.591, 0.856, 7.797], [5.833, 3.434, 14.205], [9.595, 8.329, 7.674], [6.825, 8.054, 5.935], [4.503, 6.549, 11.309], [2.78, 1.459, 6.296], [2.581, 4.597, 10.949], [8.992, 4.563, 5.69], [7.456, 6.524, 13.298], [10.44, 6.802, 5.7], [7.125, 2.452, 12.106], [10.389, 5.257, 6.172], [2.533, 10.246, 10.982], [3.793, 6.082, 8.309], [9.821, 8.779, 11.974], [9.3, 3.496, 9.514], [7.554, 1.172, 11.249], [3.939, 5.173, 5.196], [8.042, 10.459, 7.687], [7.034, 8.044, 7.564], [0.086, 0.824, 7.623], [4.993, 6.322, 7.266], [9.786, 8.22, 6.058], [7.77, 4.099, 6.68], [8.228, 8.905, 9.87], [9.235, 4.966, 8.899], [5.195, -0.006, 9.553], [6.305, 4.276, 6.021], [5.329, 0.082, 6.302], [10.165, 2.572, 10.477], [7.97, 1.132, 6.575], [10.423, 5.112, 7.807], [3.82, 0.49, 10.299], [4.472, 5.181, 17.848], [9.778, 2.039, 17.75], [5.448, 7.068, 23.475], [7.06, 9.088, 17.289], [7.219, 1.842, 17.816], [6.869, 3.576, 19.672], [4.341, 0.033, 19.839], [4.47, 9.052, 17.733], [8.211, 1.817, 21.713], [1.491, 8.814, 23.102], [4.077, 0.065, 22.002], [4.29, 1.786, 17.93], [9.325, 3.567, 22.002], [5.788, 5.323, 19.354], [5.489, 5.312, 21.519], [1.603, 0.111, 19.558], [9.596, 6.949, 19.85], [6.852, 7.156, 19.276], [7.89, 7.063, 23.528], [2.638, 0.064, 23.526], [2.962, 5.315, 21.714], [4.362, 3.575, 19.841], [0.198, 7.067, 23.474], [9.555, 3.49, 19.896], [5.448, 3.564, 23.477], [0.24, 8.813, 21.517], [2.639, 3.564, 23.53], [1.49, 5.314, 23.102], [7.89, 0.064, 23.526], [6.743, 8.814, 23.103], [9.205, 7.121, 16.152], [1.491, 1.812, 23.102], [1.944, 5.354, 17.944], [0.239, 5.315, 21.515], [9.559, 0.237, 19.762], [0.517, 8.781, 19.443], [4.364, 7.079, 19.774], [2.962, 1.816, 21.713], [8.213, 8.814, 21.713], [8.21, 5.316, 21.712], [8.526, 6.926, 18.014], [1.644, 3.552, 19.702], [0.468, 4.976, 15.328], [9.485, 8.766, 18.191], [7.889, 3.566, 23.529], [5.489, 1.806, 21.52], [3.047, 7.03, 18.217], [0.238, 1.806, 21.518], [3.069, 3.579, 18.199], [9.788, 0.074, 16.188], [6.741, 1.813, 23.104], [5.762, 8.905, 19.323], [2.994, 0.064, 18.086], [0.524, 5.313, 19.45], [0.445, 1.867, 19.497], [8.293, 3.565, 18.256], [4.076, 3.566, 22.006], [5.743, 1.773, 19.353], [2.639, 7.064, 23.527], [5.49, 8.812, 21.519], [3.516, 5.856, 13.916], [9.327, 0.066, 22.0], [6.742, 5.314, 23.104], [2.962, 8.815, 21.712], [0.198, 3.566, 23.471], [4.077, 7.066, 22.003], [5.449, 0.066, 23.475], [0.198, 0.065, 23.474], [0.957, 5.974, 12.328], [8.434, 0.03, 17.94], [9.64, 5.18, 17.99], [9.327, 7.065, 22.0], [0.511, 7.396, 10.714], [6.451, 6.857, 14.575], [10.184, 6.466, 14.915], [1.616, 7.049, 19.748], [1.941, 8.71, 17.948], [4.966, 4.989, 15.483], [1.723, 1.931, 17.806], [3.008, 3.708, 16.036], [1.214, 9.964, 14.186], [0.532, 1.284, 16.521], [2.928, 8.66, 11.297], [0.634, 2.261, 15.073], [1.081, 7.611, 14.671], [2.019, 0.192, 16.16], [1.629, 3.719, 14.97], [3.38, 8.915, 14.274], [2.864, 7.266, 14.594], [2.143, 3.675, 13.334], [6.908, 0.016, 19.503], [3.742, 7.107, 16.183], [5.475, 8.678, 15.658], [7.13, 5.182, 17.665]]}, "notes_on_the_results": {"known_limit": "Where our DFT code holds a lanthanide's 4f shell in the core, it uses pslibrary's PAW files with an added f projector. That projector was set by agreement with VASP, so a repeat in VASP isn't wholly independent. "}, "run_times": ["melt and quench of 2 cells with the learned potential PET-MAD, 64 runs (166 atoms): 2,229 to 7,440 s each on 4 vCPUs (AMD EPYC, Intel Xeon).", "r²SCAN relaxation in our DFT code, 127 runs (166 atoms): 146 to 2,264 s each on 16 vCPUs (AMD EPYC, Intel Xeon).", "HSE06 single point in our DFT code, 4 runs (166 atoms): 524 to 1,050 s each on 16 vCPUs (AMD EPYC, Intel Xeon)."]}